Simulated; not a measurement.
{"step": "Ru(C2H5)Cp(CO)2* → Ru(C2H5)(CO)2* + (Cp)*", "covered_by": "NH*, 15 in the cell, or 8.9 a nm²", "abbreviations": {"Cp": "cyclopentadienyl, C5H5"}, "face": "Ru(10-15)", "about": "Part of a network of reactions for the thermal atomic layer deposition of Ru on itself. The slab was cut from the crystal at rev-vdW-DF2's lattice (a = 2.711, c = 4.276 Å), and is 7.2 Å thick, with its lowest 50% of atoms held. It has narrow (0001) terraces, between steps of both close-packed sorts. In rev-vdW-DF2's tests of this slab with Cl, CO and an adatom, a finer k-mesh than the energies' moved an energy of adsorption by up to 0.01 eV (0.6%), a wider cell (where the site was the same) by 0.01 eV (0.6%), and more held layers by 0.13 eV (7.0%), where the percentages are of those energies' mean size.", "method": "Plane-wave PAW DFT in our DFT code. rev-vdW-DF2 made the structures and vibrations, from starts that learned potentials proposed, and r²SCAN+rVV10, optB88-vdW and RPBE are single points on those structures. optB88-vdW is close kin to rev-vdW-DF2, so their agreement shows little. RPBE has no dispersion, so it binds large fragments too weakly, to the slab and to each other. A star marks what is adsorbed. Energies are electronic, with no zero-point energy unless they say so. PET-MAD ran with D3 dispersion. The slab is Ru100, with its lowest 50 atoms held, in a cell of 1.69 nm² by 27.5 Å, with a dipole correction. Its k-mesh is 2×2 shifted for structures and 2×2 shifted for energies, which are extrapolated from a Gaussian smearing of 0.2 eV. Each energy had a search for lower electronic states. rev-vdW-DF2's also tested for a magnet, and the other methods have spin only where it found one. In a bond or a structure the slab's atoms are marked (s) and the layer's (l), and z is from the slab's highest atom under the layer alone. Atoms count as bonded within 1.22 times the sum of their covalent radii plus 0.1 Å, and hollows of different stacking aren't told apart. Wavenumbers are with the slab held still, so by the reduced mass the stretch of a bond to one of its atoms is too low, by up to about half where that atom is much the lighter. The layer is held still too, so the stretch of a heavy atom's bond to one of its light atoms can be several times too low. The layer's copies are spectators, and whatever the equation names is added to them. Every structure has that same count, which stay whole on the slab but are arranged anew, and its energy is taken against the layer alone, as its own search arranged it, which needn't be the lowest way. What is added can squeeze the spectators into the rest of a small cell, which can cost more than on a wide face at this coverage. Only a metal atom that is added, bare or in a complex, may bond to spectators, and not if one of its ligands is their like. Any other bond to one counts as another species, and so as another step. Whether such a layer would form, or last at a process's temperature, isn't tested here. Each reactant and product is at its lowest found, in a cell of its own with the whole layer. But Ru(C2H5)Cp(CO)2* was sought by landing the free molecule, so a lower form may lie behind a barrier. A path may pass through such a form, and the values still count from the given one.", "the_layer_alone_in_rev-vdW-DF2": {"copies_by_their_bonds": {"N to 3 Ru": 11, "N to 2 Ru": 2, "N to 4 Ru": 2}}, "search": "The learned potential PET-MAD began 32 scans, tried tops in 128 further arrangements of the spectators, and refined the lowest. DFT tried 1 of its lowest paths, and a lower one may exist. Moves between sites, of the spectators too, are taken to be faster than the step.", "known_errors": ["Against 15 barriers of small molecules on Ru, Rh, Ir and NiAl, derived from measurements (three are those of functionals that match molecular beams, one of them RPBE), the mean absolute error was 0.41 eV (46% of the mean size) in rev-vdW-DF2, 0.50 (55%) in r²SCAN+rVV10, 0.35 (39%) in optB88-vdW and 0.16 (18%) in RPBE. On average rev-vdW-DF2 put the 7 from the gas 0.56 eV (77%) too low, the 5 splittings on the surface 0.29 eV (31%) too low and the 3 recombinations 0.28 eV (22%) too high. In rev-vdW-DF2, 29 differences between them of over 0.2 eV (0.87 on average) were 58% off, and 86% had the right sign. So rev-vdW-DF2 missed our pass mark (0.2 eV and 25%, with differences under 50% off and 85% right in sign). RPBE met it. Trends between faces are barely tested. No measured case had a halogen, a precursor or a large ligand, or was on Mo or a silicide.", "In all 26 whole reactions that were checked against tabulated enthalpies (of metal halides, carbonyls and RuO₄), all four methods put the way from the gaseous precursor to the film too far uphill, by a mean 1.6 to 1.9 eV a molecule (47% to 57% of the mean size). Their spread doesn't show this error, and how it's shared among the steps is unknown.", "That check is of clean faces. Among spectators only two values were checked, water's binding among O on Ru and CO's barrier to burning among O on Rh (with 0.44 of a layer, against the measured 0.5), and the mean absolute error was 0.18 eV (20% of the mean size) in rev-vdW-DF2, 0.33 (37%) in r²SCAN+rVV10, 0.18 (21%) in optB88-vdW and 0.27 (30%) in RPBE. These are too few for a pass.", "A lower arrangement may exist. A fragment that is no step's reactant has seldom had such a start.", "Of 161 random states and tops on covered faces, a search twice as long from another seed found one lower by over 0.1 eV for 29 (18%), by 1.12 eV at most, and only a higher one for 25. It found one for 1 of the 2 that had none.", "In 14 random cases with no spin in the narrower cells, VASP's r²SCAN+rVV10 gave the saddles' heights over their two ends within 0.008 eV of this program's on average (1.0% of their mean size), and 0.04 eV at worst."], "outcome": "On the lowest proposed path DFT couldn't converge this step's saddle, so the barrier is only an estimate, which may be too high or too low. The top is no stationary point: DFT relaxed it with its reacting coordinates held where PET-MAD's path was highest, and with springs on any other bond within the adsorbate that was about to part. Its distances from the slab were held too, as a first relaxation slid away from that point or was otherwise unsound. ", "entrance": "PET-MAD pressed the molecule through the layer onto the slab and lifted it off in several ways, and DFT relaxed only the highest point of the lowest one or two, with the height of its centre held and springs that keep its bonds from stretching far, which can raise it. A point whose layer then moved by over 0.8 Å is passed over, so the easiest way in may be lower. It lay 3.9 Å from the slab, and at -0.23 eV against the free molecule in rev-vdW-DF2. So no clear barrier over the gas was seen, but the potential may hide one further in.", "in_rev-vdW-DF2": {"apart": {"Ru(C2H5)Cp(CO)2*": "Ru to 2 Ru; C to 1 Ru; C to 3 Ru; O to 1 Ru"}, "at_the_top": {"bonds_to_the_slab_Å": {"Ru1–Ru(s)": [2.54, 2.66], "C19–Ru(s)": [2.01], "C21–Ru(s)": [2.13, 2.42, 2.42], "O22–Ru(s)": [2.32]}, "own_bonds_Å": {"Ru1–C2": 2.14, "C2–C5": 1.52, "C9–C11": 1.41, "C11–C13": 1.43, "C13–C15": 1.4, "C9–C17": 1.43, "C15–C17": 1.42, "Ru1–C19": 2.02, "C19–O20": 1.2, "Ru1–C21": 1.91, "C21–O22": 1.24}, "bader_charge_e": -1.19, "bader_charges_e": {"Ru1": 0.56, "C2": -0.18, "C5": 0.01, "C9": -0.11, "C11": -0.12, "C13": -0.07, "C15": -0.07, "C17": -0.17, "C19": 0.66, "O20": -1.14, "C21": 0.54, "O22": -1.13}, "work_function_eV": {"the_layer_alone": 3.31, "with_it": 4.23}, "wavenumbers_cm-1": "51i 31i 42 53 69 71 75 95 106 133 135 146 158 166 192 205 220 225 372 395 423 426 433 468 548 588 593 637 667 694 697 798 807 813 835 838 889 976 982 1005 1023 1036 1080 1122 1194 1242 1284 1319 1342 1402 1406 1426 1431 1434 1503 1697 2895 2928 2961 2991 2996 3011 3082 3106 3112 3131", "to_the_nearest_spectators_Å": ["C17–H(l) 1.89", "O20–H(l) 2.03", "O22–H(l) 2.12"]}}, "notes": ["Ru(C2H5)Cp(CO)2* is bound differently on the clean face (Ru to 4 Ru; C to 1 Ru (×4); O to 1 Ru (×2); C to 3 Ru), so the two faces' values are of unlike states.", "The clean face's top is no saddle.", "In RPBE the reactant lies above the free molecule at this structure, so barriers and rates from that state mean little there."], "run_times": ["a search for a fragment's layers with the learned potential PET-MAD (170 atoms): 4,888 s on 16 vCPUs (AMD EPYC).", "anneals by molecular dynamics, and relaxations with a learned potential, and not DFT (130 atoms): 36 s on one shared H100.", "relaxations with a learned potential, and not DFT (130 atoms): 1 s on one shared H100.", "rev-vdW-DF2 relaxation of a slab in our DFT code, 4 runs (130 atoms): 143 to 229 s each on 16 vCPUs (AMD EPYC).", "rev-vdW-DF2 single point on a slab in our DFT code, with a search for lower electronic states, 4 runs (130 to 152 atoms): 102 to 2,026 s each on 16 vCPUs (AMD EPYC, Intel Xeon).", "a search for a fragment's poses with the learned potential PET-MAD (122 atoms): 2,779 s on 16 vCPUs (AMD EPYC).", "a search for a step's saddles with the learned potential PET-MAD, 2 runs (122 to 152 atoms): 4,402 to 5,446 s each on 16 vCPUs (AMD EPYC, Intel Xeon).", "a search for a fragment's poses among spectators with the learned potential PET-MAD (152 atoms): 1,958 s on 16 vCPUs (AMD EPYC).", "rev-vdW-DF2 search for a saddle and its ends in our DFT code, with the learned potential PET-MAD choosing the steps (152 atoms): 30,961 s on 16 vCPUs (Intel Xeon).", "r²SCAN+rVV10 single point on a slab in our DFT code, with a search for lower electronic states, 2 runs (130 to 152 atoms): 470 to 770 s each on 16 vCPUs (AMD EPYC, Intel Xeon).", "optB88-vdW single point on a slab in our DFT code, with a search for lower electronic states, 2 runs (130 to 152 atoms): 119 to 128 s each on 16 vCPUs (AMD EPYC, Intel Xeon).", "RPBE single point on a slab in our DFT code, with a search for lower electronic states, 2 runs (130 to 152 atoms): 77 to 118 s each on 16 vCPUs (AMD EPYC, Intel Xeon).", "rev-vdW-DF2 relaxation of a held top in our DFT code, with the learned potential PET-MAD choosing the steps (152 atoms): 300 s on 16 vCPUs (Intel Xeon).", "rev-vdW-DF2 force constants of an adsorbate by finite differences in our DFT code, 4 runs (152 atoms): 1,998 to 2,847 s each on 16 vCPUs (Intel Xeon)."]}